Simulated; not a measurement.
{"formula": "CrI3", "space_group": "C2/m", "property": "magnetocrystalline anisotropy and orbital moments", "method": {"name": "r²SCAN with spin–orbit coupling, in the projected form, by second variation", "program": "dft", "known_error": "On insulators with first-row d³ or high-spin d⁵ ions in our tests, it missed the measured anisotropy by up to 0.35 meV per magnetic atom. On eight of those in the DFT code, second variation missed by up to 0.13 meV, which was half of that crystal's measured value, and gave the wrong sign for one with a tiny anisotropy. r²SCAN has no unique form for spins that can tilt. On 60 random magnets with small cells, in the DFT code but with older PAW data and coarser k-meshes, the spin–orbit part in its multicollinear form, which we trust less, differed from the projected form's by a median of 21%, and had the other sign for 6. In the projected form, second variation came within 10% of self-consistent runs for 56 of the 58 of those that had both."}, "notes": ["These values belong to the calculated collinear order, which may well not be the real one, and another order would have others.", "The anisotropy field is 2K/M, the magnetic hardness is √(K/μ₀M²), and the bound on the energy product is for a coercivity as large as that field.", "None of the insulators with first-row d³ or high-spin d⁵ ions that we set against measurement had a measured anisotropy over 0.3 meV per magnetic atom. Where the calculated one was larger, PBE and r²SCAN have differed by as much as a factor of two or three.", "The anisotropy is for 0 K, and includes the dipolar energy. We haven't tested the orbital moments against measurements.", "An element's sites are numbered as they come in the structure.", "The remaining notes are on the crystal's structure and ground state.", "In our tests on five chlorides and bromides, the gap in r²SCAN with a U was up to 1.5 eV too narrow.", "With spin–orbit coupling a gap in r²SCAN+U+rVV10 is usually too narrow, so it needn't be nearer the real one than the gap without.", "r²SCAN+U+rVV10 can choose the wrong magnetic order, or give one to a crystal that really has none."], "caution": "Some of these results are doubtful; see the notes after them.", "structure": {"cell": {"a": 6.915, "b": 11.972, "c": 7.027, "beta": 108.31}, "sites": [["Cr", "4g", 0, 0.1666, 0], ["I", "4i", 0.2229, 0, 0.2378], ["I", "8j", 0.2498, 0.1756, 0.7657]], "relaxed_in": "r²SCAN+U+rVV10 (U = 1 eV on Cr)", "starting_structure": "a calculated one from the Open Quantum Materials Database"}, "values": {"anisotropy_constant_MJ_per_m3": 0.37, "anisotropy_energy_meV_per_magnetic_atom": 0.32, "easy_axis": "[0.18 0 1]", "hard_axis": "b", "direction_is_clear_of_the_known_error": false, "anisotropy_field_T": 3.7, "magnetic_hardness_parameter": 2.7, "bound_on_the_energy_product_kJ_per_m3": 13, "spin_magnetisation_T": 0.25, "orbital_moments_μB": {"spins along [0.18 0 1]": {"Cr": 0.059, "I1": 0.02, "I2": 0.021}, "spins along [1 0 0.14]": {"Cr": 0.054, "I1": 0.021, "I2": 0.02}}}, "measured": ["Measured on CrI3 (P3112): magnetic anisotropy constant 0.31 MJ/m³ (1.5 K, K1).", "Measured on CrI3 (phase not stated): saturation magnetisation 0.269 T (1.5 K).", "Measured on CrI3 (phase not stated): saturation magnetisation 0.269 T."], "ground_state": {"method": "r²SCAN+U+rVV10", "program": "dft", "energy_above_hull_meV_per_atom": 0, "magnetic_order": "ferromagnetic", "kind_of_order_is_decided_in_this_method": false}, "notes_on_the_results": {"notes": ["Spin–orbit coupling is added to the collinear state by second variation. In r²SCAN the spin moments within atomic spheres are Cr 3.06, I1 −0.07, I2 −0.07 μB. This calculation leaves out the U, so its moments and gap differ from the ground state's. Without spin–orbit coupling, and on a rough k-mesh, the gap is about 1.3 eV.", "The easiest direction comes out as [0.18 0 1]. Spins along [1 0 0.14] cost 0.321 meV per magnetic atom more, and along b, the hardest, 0.384. The barrier between the first two is K = 0.372 MJ/m³. In our tests on insulators semilocal functionals have missed by as much as this K, so which direction is easiest is in some doubt.", "In meV per magnetic atom, the energy along [1 0 0.14] less that along [0.18 0 1] is made of +0.338 from spin–orbit coupling in second variation and −0.018 from the dipolar fields between the atoms (without a sample's shape). Half the change in each element's spin–orbit energy is Cr +0.034, I +0.256. That splits what two elements cause together equally between them, and would add up to the first part if second order were exact.", "Orbital moments are means over a site's atoms, projected on orthogonalised (Löwdin) atomic orbitals, in second variation, and positive where parallel to the atom's spin.", "The dipolar part is summed over the spin density of the run without spin–orbit coupling. It leaves out each atom's field on itself, taking an atom to be all the points that lie nearest to it. With touching spheres as the atoms, it would be −0.017 meV per magnetic atom, in place of −0.018.", "In its projected form, r²SCAN sees the spin density only along the direction that is being tested, so a tilt of the spins away from that direction has no exchange field.", "The finest k-mesh has 288 points, with a smearing of 0.05 eV. The directions are compared by their free energies at that smearing. The PAW data and the cutoff, of 528 eV, are the defaults of the DFT code.", "The remaining notes are on the crystal's structure and ground state.", "The magnetic order is undecided, since the lowest states are too close to rank with confidence.", "The gap depends on the order: in r²SCAN+U+rVV10 and on the same k-points, another state, with opposed spins and no net moment, has a gap that is 0.21 eV wider."]}, "run_times": {"this_property": ["r²SCAN single point (8 atoms, 36 k-points, spin-polarised): 16 s on 4 vCPUs (Intel Xeon).", "NumPy and SciPy, dipolar sum over the spin density: 7 s on 4 vCPUs (Intel Xeon).", "r²SCAN single point with force-theorem magnetic anisotropy, continued from the converged state, 2 runs (8 atoms, 36 k-points, spin-polarised): 44 s and 1.7 min (288-point k-mesh for the non-self-consistent bands) on 4 vCPUs (Intel Xeon).", "Together these used 11 vCPU-minutes."]}}